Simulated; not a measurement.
{"material": "amorphous Al₅₁Hf₄₉ oxynitride with 24% N", "family": "amorphous high-κ oxides", "design": {"base": "Al", "second": "Hf", "second_percent": 49, "third": null, "third_percent": 0, "fourth": null, "fourth_percent": 0, "nitrogen": 24}, "nominal_atomic_percent": {"Al": 19.94, "Hf": 19.16, "N": 14.62, "O": 46.29}, "method": "One cell of this glass, which learned potentials quenched from the melt and DFT then relaxed. One cell's values scatter about the glass's. Springs kept the hot anions from pairing. So fast a quench leaves more disorder than a real glass has, and the composition may really crystallise or unmix. VASP then calculated the cells in r²SCAN+rVV10 at one k-point, without spin. A cell counts as relaxed if no force is over 0.15 eV/Å. A learned potential proposes how the ions follow a strain or a field, and directions in which it slides are pinned. That can leave one cell's modulus a fifth too high. The moduli are Voigt's averages, an upper bound. Neighbours are counted within 1.32 times the cation's usual distance to its three nearest anions, and their means are over the cations. The mean bond length averages each kind of bond's median. The formation energy is from the elements' crystals and molecules, whose runs had their own cutoff and k-meshes, with no correction. The electrons' responses are plain r²SCAN's. The spectrum is of independent electrons on a finer mesh, with the empty bands raised by HSE06's shift. Tauc's line is fitted where α is 30,000 to 200,000 per cm, and no gap is given where it ends well below the cells' lowest transitions. The index is at 633 nm, from ε∞ in a finite field, with that spectrum's dispersion.", "check_against_measurements": {"summary": "Against measurements on dense films and bulk glasses of oxides and oxynitrides, this method's mean error, and its root-mean-square error in a change, were: density 1% low and 5% (45 cases); Young's modulus 18% low and 21% (29 cases); index 1% high and 3% (34 cases); dielectric constant κ 3% low and 37% (76 cases); Tauc gap 13% low and 23% (31 cases, and 1 with no value). Over amorphous materials of all sorts, they were 1% high and 2% for 50 bond lengths, and 1% high and 13% for 53 coordination numbers. No formation energy or thermal conductivity was compared.", "properties": {"density": {"bar": "met", "least_change_taken_as_resolved": "12%"}, "Young's modulus": {"bar": "missed, with an error in a change of 21% (23% among films), against a bar of 11% and 64% for predicting no change", "least_change_taken_as_resolved": "26%"}, "refractive index": {"bar": "missed, with an error in a change of 4.1% among films, against a bar of 3.5% and 19% for predicting no change", "least_change_taken_as_resolved": "7%"}, "dielectric constant κ": {"bar": "missed, with an error in a change of 37% (45% among films), against a bar of 15% and 90% for predicting no change", "least_change_taken_as_resolved": "57%"}, "Tauc gap": {"bar": "missed, with an error in a change of 23%, against a bar of 9% and 39% for predicting no change", "least_change_taken_as_resolved": "26%"}, "mean bond length": {"bar": "missed, with an error in a change of 2.7% among films, against a bar of 2% and 22% for predicting no change", "least_change_taken_as_resolved": "4%"}, "mean coordination number": {"bar": "missed, with an error in a change of 13% (15% among films), against a bar of 10% and 69% for predicting no change", "least_change_taken_as_resolved": "17%"}}}, "atoms_in_the_cell": {"Al": 21, "Hf": 19, "N": 15, "O": 47}, "density_g_per_cm3": 6.987, "youngs_modulus_gpa": 183.852, "mean_coordination": 5.35, "mean_bond_length_angstrom": 1.998, "formation_energy_ev_per_atom": -2.943, "static_dielectric_constant": 15.903, "refractive_index": 2.088, "tauc_gap_ev": 3.986, "bulk_modulus_gpa": 150.568, "shear_modulus_gpa": 70.904, "electronic_dielectric_constant": 4.198, "hse06_gap_between_levels_at_gamma_ev": 4.035, "failures": [], "structure_from_the_learned_potential": {"cubic_cell_side_angstrom": 10.548, "positions_angstrom": {"Al": [[5.914, 2.289, 7.269], [10.166, 2.255, 1.982], [5.063, 5.578, 7.963], [7.125, 7.575, 7.722], [4.393, 6.324, 0.982], [10.386, 7.404, 8.754], [8.412, 8.56, 10.313], [4.859, 3.133, 1.486], [0.824, 3.373, 9.608], [7.19, 6.93, 2.299], [9.217, 8.217, 5.815], [6.903, 2.726, 4.177], [4.236, 2.928, 9.383], [6.407, 5.219, 10.259], [0.91, 4.185, 7.013], [8.279, 10.208, 8.131], [1.351, 7.622, 4.345], [1.642, 1.221, 7.048], [2.658, 9.201, 8.801], [0.16, 10.461, 4.453], [6.366, 6.604, 5.294]], "Hf": [[2.337, 1.163, 1.706], [9.259, 2.041, 6.835], [7.965, 2.682, 9.875], [9.266, 5.096, 4.269], [2.305, 5.862, 9.252], [0.066, 0.232, 9.812], [2.069, 4.705, 2.155], [9.566, 8.432, 2.252], [8.835, 5.08, 7.573], [9.555, 5.366, 0.826], [7.564, 0.211, 1.355], [7.233, 10.339, 5.297], [5.418, 9.251, 2.849], [5.404, 10.213, 9.494], [3.39, 9.534, 5.778], [4.227, 1.426, 4.238], [1.177, 2.659, 4.339], [3.323, 5.637, 5.407], [2.657, 8.677, 1.419]], "N": [[9.522, 7.079, 10.407], [3.458, 10.321, 2.684], [9.127, 1.203, 8.773], [5.123, 10.04, 4.843], [9.843, 3.952, 6.074], [2.791, 2.79, 3.089], [7.093, 8.953, 8.96], [0.53, 1.054, 3.045], [0.856, 2.584, 7.91], [0.5, 5.585, 8.153], [2.883, 1.086, 5.688], [7.519, 8.572, 1.562], [8.965, 6.398, 2.574], [0.104, 3.858, 2.932], [9.428, 9.958, 0.783]], "O": [[5.126, 5.34, 4.93], [2.056, 4.056, 5.68], [9.015, 7.223, 7.491], [1.593, 10.506, 8.292], [5.589, 10.181, 1.004], [6.33, 7.467, 3.732], [2.67, 3.83, 9.424], [7.852, 4.482, 0.414], [4.311, 7.74, 2.083], [3.757, 2.087, 0.52], [1.673, 10.186, 0.485], [5.04, 3.794, 7.887], [2.029, 5.929, 3.687], [9.321, 9.324, 4.12], [5.647, 2.371, 5.454], [9.747, 9.16, 8.885], [6.877, 1.001, 10.102], [4.775, 1.431, 8.537], [5.68, 2.412, 2.856], [3.006, 7.601, 5.186], [3.321, 5.826, 7.453], [3.976, 9.371, 7.65], [4.645, 5.916, 9.714], [1.064, 8.202, 2.625], [7.756, 4.093, 3.631], [7.867, 5.695, 5.767], [1.592, 7.837, 8.95], [0.642, 2.093, 0.412], [9.042, 9.962, 6.506], [6.152, 6.169, 1.145], [8.154, 1.683, 5.037], [7.035, 5.81, 8.652], [2.605, 6.621, 0.7], [7.387, 8.273, 5.909], [0.947, 4.767, 0.406], [9.594, 3.904, 9.428], [7.609, 3.192, 7.739], [6.897, 0.637, 7.178], [0.285, 1.209, 5.72], [8.568, 2.067, 1.3], [7.029, 0.099, 3.279], [5.65, 6.916, 6.943], [10.344, 7.005, 5.053], [5.713, 3.507, 10.422], [3.776, 9.084, 10.154], [4.057, 4.706, 1.707], [1.305, 9.305, 5.111]]}}, "structure_relaxed_by_dft": {"cubic_cell_side_angstrom": 10.535, "positions_angstrom": {"Al": [[5.907, 2.289, 7.251], [10.144, 2.254, 1.975], [5.056, 5.575, 7.946], [7.118, 7.558, 7.715], [4.384, 6.316, 0.993], [10.375, 7.4, 8.758], [8.403, 8.55, 10.312], [4.853, 3.123, 1.468], [0.821, 3.363, 9.601], [7.179, 6.928, 2.295], [9.208, 8.217, 5.819], [6.91, 2.697, 4.151], [4.22, 2.922, 9.35], [6.385, 5.217, 10.24], [0.917, 4.169, 7.015], [8.263, 10.197, 8.136], [1.358, 7.609, 4.356], [1.651, 1.22, 7.042], [2.663, 9.189, 8.802], [0.154, 10.45, 4.451], [6.355, 6.596, 5.288]], "Hf": [[2.324, 1.167, 1.694], [9.256, 2.024, 6.836], [7.936, 2.685, 9.855], [9.252, 5.097, 4.262], [2.304, 5.856, 9.252], [0.072, 0.235, 9.797], [2.065, 4.707, 2.155], [9.573, 8.425, 2.247], [8.844, 5.076, 7.56], [9.545, 5.34, 0.825], [7.54, 0.221, 1.347], [7.22, 10.328, 5.294], [5.421, 9.231, 2.84], [5.386, 10.198, 9.47], [3.389, 9.528, 5.79], [4.217, 1.439, 4.221], [1.158, 2.656, 4.346], [3.319, 5.623, 5.414], [2.658, 8.676, 1.419]], "N": [[9.523, 7.069, 10.415], [3.442, 10.295, 2.664], [9.11, 1.205, 8.773], [5.109, 10.027, 4.831], [9.843, 3.946, 6.064], [2.792, 2.785, 3.083], [7.079, 8.941, 8.961], [0.52, 1.054, 3.042], [0.831, 2.562, 7.908], [0.503, 5.585, 8.139], [2.886, 1.093, 5.677], [7.503, 8.574, 1.566], [8.946, 6.399, 2.573], [0.106, 3.867, 2.909], [9.417, 9.949, 0.78]], "O": [[5.122, 5.319, 4.934], [2.066, 4.033, 5.688], [9.002, 7.219, 7.499], [1.592, 10.472, 8.262], [5.574, 10.175, 0.998], [6.323, 7.454, 3.735], [2.656, 3.82, 9.377], [7.832, 4.491, 0.402], [4.309, 7.728, 2.081], [3.742, 2.087, 0.5], [1.678, 10.168, 0.46], [5.027, 3.795, 7.861], [2.02, 5.922, 3.701], [9.3, 9.316, 4.123], [5.665, 2.344, 5.435], [9.732, 9.147, 8.892], [6.86, 1.0, 10.069], [4.757, 1.431, 8.502], [5.685, 2.403, 2.829], [3.001, 7.59, 5.212], [3.318, 5.831, 7.451], [3.996, 9.367, 7.661], [4.63, 5.911, 9.702], [1.065, 8.185, 2.635], [7.752, 4.08, 3.631], [7.864, 5.707, 5.765], [1.591, 7.83, 8.959], [0.641, 2.091, 0.419], [9.042, 9.96, 6.514], [6.142, 6.17, 1.138], [8.164, 1.677, 5.031], [7.017, 5.801, 8.635], [2.597, 6.597, 0.719], [7.379, 8.274, 5.907], [0.958, 4.753, 0.391], [9.582, 3.903, 9.422], [7.599, 3.184, 7.73], [6.889, 0.637, 7.174], [0.296, 1.205, 5.717], [8.555, 2.072, 1.277], [7.02, 0.115, 3.28], [5.639, 6.916, 6.931], [10.33, 7.008, 5.059], [5.702, 3.501, 10.388], [3.78, 9.049, 10.151], [4.054, 4.689, 1.693], [1.311, 9.302, 5.097]]}}, "run_times": ["melt and quench on the learned potential PET-MAD-S 1.6 (with VASP's single points, to correct its pressure), 6 runs (97 to 102 atoms): 7,123 to 8,279 s each on 4 vCPUs (AMD EPYC).", "r²SCAN+rVV10 relaxation in VASP, 6 runs (97 to 102 atoms): 293 to 574 s each on 16 vCPUs (AMD EPYC, Intel Xeon).", "r²SCAN response to a field in VASP, 4 runs (100 to 102 atoms): 719 to 1,731 s each on 16 vCPUs (AMD EPYC, Intel Xeon).", "r²SCAN+rVV10 force constants in VASP, 4 runs (100 to 102 atoms): 526 to 689 s each on 16 vCPUs (AMD EPYC).", "r²SCAN+rVV10 elastic constants in VASP, 6 runs (97 to 102 atoms): 743 to 1,430 s each on 16 vCPUs (AMD EPYC, Intel Xeon).", "HSE06 levels in VASP, 4 runs (100 to 102 atoms): 142 to 282 s each on 16 vCPUs (AMD EPYC, Intel Xeon).", "r²SCAN optical spectrum in VASP, 4 runs (100 to 102 atoms): 643 to 1,006 s each on 16 vCPUs (AMD EPYC, Intel Xeon)."]}